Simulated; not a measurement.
{"formula": "TiW2", "space_group": "I4/mmm", "property": "relaxed structure and formation energy", "method": {"name": "r²SCAN", "program": "our DFT code", "known_error": "On alloys and other crystals with few anions or none in our tests, it missed measured formation enthalpies by 0.05 eV per atom and volumes by 1.5% on average. Its competing phases and elements may have used any of our builds. Put on one zero, their energies agreed within 0.13 meV per atom in nine of ten, but about one magnetic run in fifty ended in another state."}, "notes": ["A learned potential took the relaxation's first steps, and DFT finished it. No distortion of lower symmetry was looked for, except any that an order of spins or orbitals brings, so the crystal may be unstable against one.", "The values with spin–orbit coupling rest on a further run, with no atom moved. All the others leave it out. In our tests on six compounds, our DFT code and VASP differed by 0.01 eV per atom on average in the coupling's effect on the formation energy.", "The hull is built from a list of measured and predicted phases of these elements, in the same method. Most of those were relaxed by a learned potential and then loosely by DFT, which in a few left the potential's cell as it was.", "In our tests the cohesive energies of 22 transition metals missed by 0.4 eV per atom on average, and a compound carries its elements' errors in proportion.", "The states at the Fermi level are averaged over about 0.1 eV.", "The formation energy is relative to ω-Ti (lower in r²SCAN than its usual form) and bcc W."], "values": {"formation_energy_eV_per_atom": -0.028, "energy_above_hull_meV_per_atom": 43, "cohesive_energy_eV_per_atom": 6.9, "band_gap_eV": 0.0, "states_at_fermi_level_per_eV_per_atom": 0.97, "unenhanced_sommerfeld_coefficient_mJ_per_K2_per_mol_of_atoms": 2.28, "density_g_per_cm3": 14.44, "volume_Å3_per_atom": 15.93, "magnetic_order": "none", "formation_energy_with_spin_orbit_eV_per_atom": -0.015, "band_gap_with_spin_orbit_eV": 0.0, "states_at_fermi_level_with_spin_orbit_per_eV_per_atom": 0.85, "dimensions_of_bonding": 3, "is_polar": false, "nearest_neighbours_Å": {"W–W": 2.68, "Ti–W": 2.78}, "neighbours": {"Ti": "10 W (8 at 2.78 and 2 at 3.13 Å) and 4 Ti at 3.16 Å", "W": "9 W (4 at 2.68, 4 at 3.16 and 1 at 3.31 Å) and 5 Ti (4 at 2.78 and 1 at 3.13 Å)"}, "lowest_mixture_of_other_formulas": [{"formula": "TiW4", "space_group": "R-3m", "share_of_atoms": 0.833, "formation_energy_eV_per_atom": -0.085, "structure_is_from": "our own calculations"}, {"formula": "Ti", "share_of_atoms": 0.167}], "energy_above_that_mixture_meV_per_atom": 43}, "structure": {"cell": {"a": 3.161, "c": 9.565}, "sites": [["Ti", "2a", 0, 0, 0], ["W", "4e", 0, 0, 0.3269]], "relaxed_in": "r²SCAN", "before_relaxation": {"source": "a calculated one from the Alexandria database", "space_group": "I4/mmm", "cell": {"a": 3.176, "c": 9.576}, "sites": [["Ti", "2a", 0, 0, 0], ["W", "4e", 0, 0, 0.3278]]}}, "notes_on_the_results": {"notes": ["Another structure of this formula, one built by analogy with a form of Ti₂W₃Mo, in space group P-3m1, lies 33 meV per atom below the crystal. That structure has a formation energy of −0.061 eV per atom and 15.9 Å³ per atom, and is listed with 3 atoms in its primitive cell. On its own mesh of k-points, that structure's gap is zero in r²SCAN.", "The relaxed crystal is itself among the listed phases, one from Alexandria.", "No lower state came from starting with parallel or opposed spins."]}, "run_times": {"relaxation_and_ground_state": ["The learned potential PET-MAD, first guess at the structure, which DFT may not use (3 atoms): 11 s on 4 vCPUs (AMD EPYC).", "Our DFT code, r²SCAN single point, 14 runs: from 5 s (3 atoms, 800 k-points, light settings) to 28 s (6 atoms, 400 k-points, spin-polarised, light settings) on 4 vCPUs (Intel Xeon), summing to 2.8 min.", "Our DFT code, r²SCAN relaxation (3 atoms, 800 k-points, 6 steps): 7 s on 4 vCPUs (Intel Xeon).", "Our DFT code, r²SCAN relaxation (3 atoms, 4,608 k-points, 6 steps): 6 s on 16 vCPUs (AMD EPYC).", "Our DFT code, r²SCAN single point with band energies (3 atoms, 972 k-points, bands at 387 k-points): 11 s on 4 vCPUs (Intel Xeon).", "Our DFT code, r²SCAN single point with density of states (3 atoms, 3,087 k-points): 16 s on 4 vCPUs (Intel Xeon).", "Our DFT code, r²SCAN+SOC single point with density of states (3 atoms, 3,087 k-points): 16 s on 16 vCPUs (Intel Xeon).", "Together these used 20 vCPU-minutes."]}}